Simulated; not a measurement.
{"formula": "ScFeP", "space_group": "P-62m", "property": "electric field gradients and quadrupole couplings", "method": {"name": "r²SCAN", "program": "dft", "known_error": "In our tests on 74 crystals, none a known magnet or with a U, 83 quadrupole couplings lay typically 10% from the measured ones, but small ones can be far off, and in four salts with nearly degenerate d orbitals Fe's Mössbauer splittings were mostly 1.6 to 3 times too large."}, "notes": ["The gradients are for atoms at rest. Vzz is the tensor's principal value of largest size. A coupling is the size of eQVzz/h, for the isotope's tabulated quadrupole moment Q (Stone, IAEA, INDC(NDS)-0833, 2021). A site's number counts its element's sites in the structure's order.", "The remaining notes are on the crystal's structure and ground state.", "r²SCAN puts the magnetic metals Cr, Fe and Co too low in energy beside many of their compounds, so one that has been made can seem unstable, most of all where that element is among its competing phases.", "A non-collinear magnetic order, of which none was calculated, may be lower.", "r²SCAN can give a metal moments that are too large, or that the real one lacks, and can choose the wrong order."], "caution": "Some of these results are doubtful; see the notes after them.", "values": {"sites": {"Sc": {"Vzz_1e21_V_per_m2": 0.68, "asymmetry": 0.69, "Vzz_axis": "at right angles to c", "isotope": "45Sc", "quadrupole_coupling_size_MHz": 3.6, "highest_NQR_line_MHz": 0.733}, "Fe": {"Vzz_1e21_V_per_m2": -2.98, "asymmetry": 0.43}, "P1": {"Vzz_1e21_V_per_m2": 0.95, "asymmetry": 0.8}, "P2": {"Vzz_1e21_V_per_m2": -3.75, "asymmetry": 0.02}}}, "structure": {"cell": {"a": 6.441, "c": 3.543}, "sites": [["Sc", "3f", 0.4079, 0, 0], ["Fe", "3g", 0.7563, 0, 0.5], ["P", "1a", 0, 0, 0], ["P", "2d", "1/3", "2/3", 0.5]], "relaxed_in": "r²SCAN", "starting_structure": "a calculated one from the Alexandria database"}, "ground_state": {"method": "r²SCAN", "program": "dft", "energy_above_hull_meV_per_atom": 106, "magnetic_order": "ferrimagnetic"}, "notes_on_the_results": {"notes": ["At Fe, P1 and P2, a coarser mesh of k-points may change the gradient by up to a quarter, or by 0.04 × 10²¹ V/m² where it is small.", "The gradients are those of the magnetic state, whose order, uneven filling of the orbitals or slight distortion can give a site a gradient or an asymmetry that the structure's symmetry forbids. Where it makes a site's atoms differ, the largest is given. Vzz runs from −0.53 to +0.68 at Sc and from −2.98 to −1.48 at Fe. An NQR line leaves out the hyperfine field of that order, which would split it.", "Where the asymmetry is near 1, Vzz's sign and axis say little.", "The remaining notes are on the crystal's structure and ground state.", "Another structure of this formula, one built by analogy with a form of ScNiP, in space group Pnma, lies 44 meV per atom below the crystal.", "In its magnetic order, a distortion shifts atoms by up to 0.01 Å, which is averaged out in the structure that is given."]}, "run_times": {"this_property": ["r²SCAN single point with electric field gradients, 2 runs (9 atoms, spin-polarised): 1.8 min (1,500 k-points) and 3.3 min (3,072 k-points) on 16 vCPUs (AMD EPYC)."]}}